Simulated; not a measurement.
{"property": "core-level binding energies and their shifts (XPS)", "surface": "bare Mo(110)", "species": "MeSH (methanethiol), adsorbed whole. Its S is bonded to 2 Mo of the surface.", "structure_from": "r²SCAN+rVV10 in our DFT code relaxed it, after a search with a learned potential. It's the lowest structure found in which the adsorbate stays whole, but the search also met a lower product of a reaction. In that functional it lies at -1.80 eV from the clean slab and the free adsorbate.", "series": ["Core levels after adsorption of H2S and the thiols, RSH, on bare Mo(110), changing the group R", "Core levels after adsorption of MeSH on the close-packed faces of bare metals, changing the metal", "Core levels after adsorption of MeSH on the metals, nitrides and oxides that meet in selective deposition, changing the surface"], "slab": "The slab was cut from the bulk crystal, with 4 atomic layers. The lowest 2 are held at the bulk's places. Here its cell has 64 Mo, C, S and 4 H in all, on 1.12 nm², which makes 0.89 of the added species per nm².", "definition": "A binding energy is the energy that takes one electron out of that atom's core shell, with the other electrons relaxed and the nuclei held, as in the main line of an X-ray photoelectron spectrum (XPS). It counts from the Fermi level. For a shift from a gas, the clean face's work function is added. A shift is this line less the other, so that a positive one is a higher binding energy. Its initial-state part is the change in the depth of the shell's Kohn–Sham level without a hole, and its final-state part is the rest, which is negative where the hole is better screened. Satellites, multiplets and vibrations are left out.", "method": "Plane-wave PAW DFT in VASP 6.6.1, in r²SCAN, RPBE and PBEsol, all on that one structure, with a cutoff of 450 eV, real-space projectors, Gaussian smearing of 0.15 eV, a Γ-centred 3×3 mesh, and the Coulomb kernel cut off across the vacuum. The PAW files are Mo_sv, C, S_GW and H. Each energy is the difference of two self-consistent total energies, with and without the hole (ΔSCF). The hole is spherical and has no spin, and the rest of the core is frozen. The runs have no spin. The electron goes to the Fermi level. Our own classical correction, for a charge and its mirror image with the calculated dipole, takes out the repulsion of the hole's periodic images. Charges are Bader's, from critic2, and count the hole's own. They're only a rough guide to a shift, since a hole makes its atom's basin swell, and the border between two atoms of one element moves easily. So a species' gain of Bader electrons overstates what the hole draws from the slab, most of all where its atom is bonded to the surface. A bond here is a distance within about 0.4 Å of the sum of two covalent radii.", "scale": "The calculation gives only differences, so each functional is made to match one measured line of each element, which no shift depends on: S 2p3/2 at 170.2 eV in H2S gas (as given by Jolly, 1980); C 1s at 290.84 eV in CH4 gas (as given by Wang and Chong, 2025); Mo 3d5/2 at 227.9 eV from the Fermi level in molybdenum (as given by the X-Ray Data Booklet).", "known_errors": "Our lab check was on faces of metals, clean and with atoms or small molecules. r²SCAN missed 19 measured shifts of the substrate's own top atoms by 0.07 eV on average, or 20% of their mean size (RPBE by 0.06 eV and PBEsol by 0.06 eV), and by 0.1 at most, and had the right sign in 15 of the 15 of 0.2 eV or more. It missed 34 binding energies by 0.20 eV on average, or 0.05% (RPBE by 0.26 eV and PBEsol by 0.27 eV), and by 0.7 at most. In a change of those from one species or surface to another it missed by 0.29 eV, or 23% of the changes' mean size. That met our own marks. It had no case like this one, with such a species on this sort of substrate, so these values' errors may be larger. On the molecules by which we chose the PAW files, r²SCAN's shifts differed on average from those of all-electron PySCF, whose whole core relaxes, by 0.29 eV for S (6%; 6 molecules; 0.05 eV in the final-state part alone), 0.05 eV for C (1%; 10 molecules; 0.03 eV in the final-state part alone) and 0.17 eV for Mo (3%; 4 molecules; 0.04 eV in the final-state part alone). In tests on Al, Cu or Ru, a line moved by 0.02 eV on average and 0.07 at most with the holes twice as far apart, at the same coverage (6 holes, in PBEsol); by 0.01 eV on average and 0.02 at most with a finer k-mesh (6 holes, in PBEsol); by 0.04 eV on average and 0.14 at most with a cutoff of 600 eV and exact projectors (6 holes, in r²SCAN). At the top of a tall species the holes' distance moved one by 0.11 eV. No thicker slab of a metal was tested. No shift of a surface species from a free molecule was checked against measurements, and such a one also has the error of the face's vacuum level. The lines are for this coverage, and include the field of the species in the other cells. In three PBEsol tests outside metals, a quarter of the coverage moved a line by 0.14 to 0.37 eV, or 14 to 27% of the species' change to the vacuum level. A line also depends on its structure: bonds 0.02 Å shorter moved one molecule's Hf 4f by 0.22 eV.", "substrate": {"about": "Its own lines are of a hole in a supercell of 64 atoms of the bulk crystal, at the slab's calculated lattice. The scales' crystals have lattices of their own, so even a pure metal's line can differ a little from the one that sets its scale.", "binding_energy_eV": {"Mo 3d5/2": {"r²SCAN": 227.9, "RPBE": 227.9, "PBEsol": 227.9}}, "clean_face's_work_function_eV": {"r²SCAN": 4.63, "RPBE": 4.45, "PBEsol": 4.74}, "work_function_with_the_species_in_r²SCAN_eV": 3.82}, "lines": [{"line": "S 2p3/2", "atom": "S1", "which_is": "S in MeSH, bonded to H and C, and to 2 Mo of the surface", "atoms_like_it_with_itself": 1, "bond_lengths_ang": {"H": [1.36], "C": [1.83], "surface Mo": [2.43, 2.44]}, "height_over_the_clean_face's_outermost_heavy_atom_ang": 2.1, "binding_energy_eV": {"r²SCAN": 164.13, "RPBE": 164.1, "PBEsol": 164.1}, "shifts": [{"from": "free MeSH's S bonded to H and C", "eV": {"r²SCAN": -0.69, "RPBE": -0.91, "PBEsol": -0.66}, "initial-state_part_in_r²SCAN_eV": 2.81, "final-state_part_in_r²SCAN_eV": -3.5}], "in_r²SCAN": {"bader_charge_without_and_with_the_hole_e": [-0.2, -0.38], "species'_gain_of_bader_electrons_with_the_hole": 0.77, "correction_for_the_hole's_images_already_included_eV": 0.0}}, {"line": "C 1s", "atom": "C2", "which_is": "C in MeSH, bonded to 3 H and S", "atoms_like_it_with_itself": 1, "bond_lengths_ang": {"H": [1.09, 1.09, 1.09], "S": [1.83]}, "height_over_the_clean_face's_outermost_heavy_atom_ang": 3.4, "binding_energy_eV": {"r²SCAN": 285.09, "RPBE": 285.06, "PBEsol": 285.03}, "shifts": [{"from": "free MeSH's C bonded to 3 H and S", "eV": {"r²SCAN": -1.88, "RPBE": -2.03, "PBEsol": -1.84}, "initial-state_part_in_r²SCAN_eV": 1.17, "final-state_part_in_r²SCAN_eV": -3.05}], "in_r²SCAN": {"bader_charge_without_and_with_the_hole_e": [-0.13, -1.11], "species'_gain_of_bader_electrons_with_the_hole": 0.7, "correction_for_the_hole's_images_already_included_eV": -0.04}}, {"line": "Mo 3d5/2", "atom": "Mo3", "which_is": "surface Mo bonded to 10 Mo, and to S of the species", "atoms_like_it_with_itself": 2, "bond_lengths_ang": {"Mo": "2.68 to 3.16", "species S": [2.44]}, "height_over_the_clean_face's_outermost_heavy_atom_ang": 0.1, "binding_energy_eV": {"r²SCAN": 227.73, "RPBE": 227.71, "PBEsol": 227.71}, "shifts": [{"from": "the substrate's own line", "eV": {"r²SCAN": -0.17, "RPBE": -0.18, "PBEsol": -0.18}, "initial-state_part_in_r²SCAN_eV": -0.06, "final-state_part_in_r²SCAN_eV": -0.11}], "in_r²SCAN": {"bader_charge_without_and_with_the_hole_e": [0.12, -0.33], "correction_for_the_hole's_images_already_included_eV": 0.0}}], "agreement_of_the_functionals": {"shifts_whose_sign_they_agree_on": 3, "shifts_whose_sign_they_disagree_on": 0, "their_mean_span": "0.15 eV, or 17% of the shifts' mean size"}, "clean_face's_top_atoms'_binding_energies_in_r²SCAN_eV": ["Mo bonded to 10 Mo, 0.0 Å deep: 227.71", "Mo bonded to 14 Mo, 2.1 Å deep: 228.03"], "structure": {"about": "In Å, with z along the outward normal. The atoms with lines are numbered, and the rest of the species and the slab's nearest atoms follow.", "cell_ang": [[10.891, 0.0, 0.0], [-3.63, 10.268, 0.0], [0.0, 0.0, 21.0]], "atoms": ["S1 0.00 0.00 0.00", "C2 -0.01 -1.27 1.31", "Mo3 1.41 -0.04 -1.99", "H 0.01 -2.24 0.81", "H 0.89 -1.16 1.92", "H -0.91 -1.16 1.90", "H -0.02 1.06 0.85", "Mo -1.40 0.03 -1.99", "Mo 4.08 0.00 -2.05", "Mo 0.45 -1.28 -4.18", "Mo 2.28 -2.59 -2.06", "Mo 2.29 1.29 -4.20", "Mo 0.46 2.59 -2.09", "Mo -0.45 -2.60 -2.09", "Mo 3.18 -1.28 -4.19", "Mo -0.44 1.27 -4.18", "Mo 3.19 2.56 -2.06"]}, "run_times": ["the ground state of a slab in VASP, in PBEsol and then RPBE and then r²SCAN (70 atoms): 2,773 s on 16 vCPUs (AMD EPYC).", "a core hole of a slab in VASP, in PBEsol and then RPBE and then r²SCAN, 3 runs (70 atoms): 2,313 to 3,072 s each on 16 vCPUs (AMD EPYC)."]}